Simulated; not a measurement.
{"formula": "CuInTe2", "space_group": "I-42d", "property": "lattice thermal conductivity", "of": {"temperature_K": 300}, "method": {"name": "the phonons' Boltzmann equation with three-phonon, four-phonon and isotope scattering, and wave-like tunnelling between branches, on forces from r²SCAN+rVV10", "program": "The DFT code, phono3py 4.13 and FourPhonon 1.3, with our own scripts for the force constants", "known_error": "In our test of r²SCAN near 300 K on 44 crystals that are bonded in three dimensions, it lay typically 13% above single crystals' measured values and 50% above polycrystals', and one in ten was off by a factor of 2."}, "notes": ["The conductivity is a mean over directions, for the perfect lattice as it is at 0 K, whether or not that survives to this temperature.", "The strongest bonds set the cubic forces' share, which says little of a loosely held atom.", "The carriers' medians are weighted by the heat that each mode carries, and that of the free path needn't be the product of the other two. These medians follow whichever modes still carry the heat, so more scattering can raise them.", "Branches are counted from the lowest at each wavevector.", "The phonons' mesh has 1,210 wavevectors, and a listed mode's share of the heat is that of all its equivalent wavevectors together. The modes nearest Γ also stand for the longer waves that the mesh misses, so their shares, and those of the lowest frequencies, depend on the mesh. The four-phonon rates are sampled at random, so the lifetime and share of a mode that is scattered mostly that way can be far off.", "Tunnelling between branches is in the conductivity, and is left out of the shares of the heat and of the medians. Tunnelling isn't calculated again for any figure in grains, with one isotope or without four-phonon scattering.", "The grains' walls are taken to scatter every phonon.", "Wavevectors q are in the reciprocal axes of the conventional cell.", "The values leave out spin–orbit coupling.", "The remaining notes are on the crystal's structure and ground state.", "The ground state's two gaps alone don't show whether spin–orbit coupling has inverted the bands.", "r²SCAN+rVV10 puts Cu's and Ag's filled d levels too high, so such a compound's gap is typically 0.6 to 1.1 eV too narrow, and can close.", "With spin–orbit coupling a gap in r²SCAN+rVV10 is usually too narrow, unless the bands are inverted, so it needn't be nearer the real one than the gap without."], "caution": "Some of these results are doubtful; see the notes after them.", "structure": {"cell": {"a": 6.199, "c": 12.415}, "sites": [["Cu", "4a", 0, 0, 0], ["In", "4b", 0, 0, 0.5], ["Te", "8d", 0.2156, 0.25, 0.125]], "relaxed_in": "r²SCAN+rVV10", "starting_structure": "a measured one from the Crystallography Open Database"}, "values": {"conductivity_W_per_m_K": 7.9, "conductivity_by_axis_W_per_m_K": {"a": 8.1, "b": 8.1, "c": 7.7}, "isotopically_pure_conductivity_W_per_m_K": 8.0, "conductivity_in_100_nm_grains_W_per_m_K": 3.7, "lattice_thermal_diffusivity_mm2_per_s": 5.9, "isochoric_heat_capacity_MJ_per_m3_K": 1.35, "heat_carriers": {"median_free_path_nm": 130, "median_speed_km_per_s": 1.8, "median_lifetime_ps": 77, "percent_of_heat_capacity_that_carries_half_the_heat": 1.2}, "frequency_below_which_heat_is_carried_cm-1": {"50%": 31, "90%": 68}, "percent_of_heat_by_frequency_cm-1": {"0 to 20": 27, "20 to 30": 21, "30 to 40": 23, "40 to 50": 9, "50 to 60": 7, "60 to 70": 5, "70 to 80": 3, "80 to 90": 2, "over 90": 4}, "percent_of_heat_by_branch": {"1": 28, "2": 27, "3": 21, "4": 2, "5": 2, "6": 4, "7 to 24": 16}, "modes_that_carry_the_most_heat": [{"branch": 3, "at": "q = (1/11, 0, 0)", "equivalent_wavevectors": 4, "frequency_cm-1": 17, "speed_km_per_s": 3.4, "lifetime_ps": 290, "percent_of_heat": 4.4}, {"branch": 3, "at": "q = (1/11, 0, 1/5)", "equivalent_wavevectors": 8, "frequency_cm-1": 27, "speed_km_per_s": 3.6, "lifetime_ps": 110, "percent_of_heat": 3.2}, {"branch": 2, "at": "q = (1/11, 0, 1/5)", "equivalent_wavevectors": 8, "frequency_cm-1": 16, "speed_km_per_s": 2.1, "lifetime_ps": 220, "percent_of_heat": 2.4}, {"branch": 3, "at": "q = (1/11, 1/11, 1/5)", "equivalent_wavevectors": 8, "frequency_cm-1": 34, "speed_km_per_s": 3.7, "lifetime_ps": 79, "percent_of_heat": 2.3}, {"branch": 1, "at": "q = (1/11, 0, 1/5)", "equivalent_wavevectors": 8, "frequency_cm-1": 10, "speed_km_per_s": 1.4, "lifetime_ps": 460, "percent_of_heat": 2.2}, {"branch": 3, "at": "q = (1/11, 1/11, 0)", "equivalent_wavevectors": 4, "frequency_cm-1": 26, "speed_km_per_s": 3.6, "lifetime_ps": 140, "percent_of_heat": 2.1}, {"branch": 1, "at": "q = (1/11, 0, 0)", "equivalent_wavevectors": 4, "frequency_cm-1": 11, "speed_km_per_s": 2.1, "lifetime_ps": 350, "percent_of_heat": 2.0}, {"branch": 2, "at": "q = (1/11, 0, 0)", "equivalent_wavevectors": 4, "frequency_cm-1": 11, "speed_km_per_s": 2.1, "lifetime_ps": 320, "percent_of_heat": 1.9}], "heat_capacity_weighted_anharmonic_linewidth_percent_of_frequency": 1.4, "cubic_forces_at_classical_thermal_displacements_percent_of_harmonic": 22, "four_phonon_percent_of_heat_carrying_phonons_scattering": 18, "tunnelling_percent_of_conductivity": 2}, "measured": ["The measured thermal conductivity of the lattice is 5.64 W/(m K), at room temperature, by laser flash, on a polycrystal (Xie et al., Energy & Environmental Science, 2020).", "Defects scatter too, so a real sample's value tends to lie below a perfect crystal's.", "Measured: thermal conductivity 6.2 W/(m K) (295 K).", "Measured: thermal conductivity 4.9 W/(m K) (chalcopyrite, 300 K)."], "ground_state": {"method": "r²SCAN+rVV10", "program": "dft", "energy_above_hull_meV_per_atom": 0, "magnetic_order": "none"}, "notes_on_the_results": {"notes": ["The force constants were fitted to the forces in 140 randomly displaced supercells, without the long-range forces of Born charges, which couldn't be calculated.", "The conductivity would be 25% higher without four-phonon scattering, and 1% lower in the relaxation-time approximation.", "Our own correction for the longest sound waves, which phono3py's mesh samples poorly, gives 11% of the conductivity.", "A separate calculation of its harmonic spectrum, by frozen waves, found no imaginary mode at its own wavevectors."]}, "run_times": {"this_property": ["Drawing of randomly displaced supercells: 2 s on 4 vCPUs (Intel Xeon).", "r²SCAN+rVV10 single point, 128 runs: from 21 s (24 atoms, 12 k-points) to 2.3 min (40 atoms, 9 k-points) on 16 vCPUs, summing to 1.7 h.", "r²SCAN+rVV10 single point, 16 runs (24 atoms, 9 k-points): 60 to 95 s each on 4 vCPUs (AMD EPYC), summing to 20 min.", "r²SCAN DFPT permittivity and Born charges with their ground state (8 atoms, 144 k-points, 1,152-point k-mesh for the field's response in a reduced basis): 4.0 min on 16 vCPUs (Intel Xeon).", "r²SCAN DFPT permittivity and Born charges with their ground state (8 atoms, 800 k-points, 1,600-point k-mesh for the field's response in a reduced basis): 13 min on 32 vCPUs (AMD EPYC).", "phono3py and FourPhonon, phonon Boltzmann transport with three-phonon scattering and randomly sampled four-phonon processes, after a fit of force constants to given forces (8 atoms, 1,210 three-phonon q-points): 3.0 min on 16 vCPUs (Intel Xeon).", "Together these used 37 vCPU-hours."]}}